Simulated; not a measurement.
{"formula": "C3H3NO2S2", "space_group": "P2_1/c", "property": "Bader charges", "method": {"name": "r²SCAN+rVV10, with Bader's analysis of the density", "program": "our DFT code", "known_error": "In our tests on over 100 crystals, our DFT code's and VASP's mean charges of an element differed by 0.01 e in the median, and by about 0.3 e at most, in perchlorates, where our DFT code's match a calculation with all the electrons."}, "notes": ["Sites are numbered by element in the order of the structure's list, and are given only where an element's atoms differ by 0.05 e or more.", "A Bader charge is not an oxidation state: in a salt it's usually smaller, and in an alloy it also counts how the atoms share the space.", "Our own script averages the atoms' charges, and gives any maximum of the density on a bond between two like atoms of a non-metal or metalloid to those atoms.", "The remaining notes are on the crystal's structure and ground state.", "In a crystal of molecules, the gap in r²SCAN+rVV10 was typically 35 to 45% narrower than by G₀W₀ in our tests."], "values": {"mean_charges_e": {"C": -0.06, "H": 0.14, "O": -0.55, "N": 0.19, "S": 0.34}, "charges_of_unlike_sites_e": {"C1": -0.4, "C2": 0.43, "C3": -0.2, "H1": 0.12, "H2": 0.17, "H3": 0.12, "S1": 0.37, "S2": 0.31}, "mean_basin_volumes_Å3": {"C": 10.0, "H": 5.3, "O": 15.8, "N": 7.7, "S": 21.9}}, "structure": {"cell": {"a": 3.782, "b": 17.906, "c": 7.887, "beta": 104.71}, "sites": [["C", "4e", -0.0062, 0.1099, 0.3519], ["C", "4e", 0.069, 0.5749, 0.3068], ["C", "4e", 0.118, 0.1703, 0.624], ["H", "4e", 0.0435, 0.6647, 0.7805], ["H", "4e", 0.0398, 0.021, 0.1704], ["H", "4e", 0.3505, 0.2072, 0.6725], ["O", "4e", 0.3292, 0.5798, 0.599], ["O", "4e", 0.4192, 0.6729, 0.4354], ["N", "4e", 0.2802, 0.6106, 0.4526], ["S", "4e", 0.1494, 0.6959, 0.0959], ["S", "4e", 0.2455, 0.0798, 0.5544]], "relaxed_in": "r²SCAN+rVV10", "starting_structure": "a measured one from the Crystallography Open Database"}, "ground_state": {"method": "r²SCAN+rVV10", "program": "our DFT code", "energy_above_hull_meV_per_atom": 550, "magnetic_order": "none"}, "notes_on_the_results": {"notes": ["The remaining notes are on the crystal's structure and ground state.", "Its volume ends 7% smaller than in the measured structure from which it began. The calculation leaves out thermal and zero-point expansion."]}, "run_times": {"this_property": ["Our DFT code, r²SCAN+rVV10 single point with Bader charges (44 atoms, 88 k-points): 25 s on 16 vCPUs (AMD EPYC)."]}}